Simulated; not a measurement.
{"title": "W dissolved in Ta₂C", "series": ["Guests in Ta₂C, between the sites", "Guests in Ta₂C, on the Ta site", "W in conducting carbides, between the sites", "W in conducting carbides, on a metal's site"], "method": "Plane-wave PAW DFT in our DFT code, in a neutral periodic cell of the ideal crystal, of fixed size, at 0 K, with no zero-point energy or spin–orbit coupling. The learned potential PET-OMat-S 1.0 proposed starting structures, and gives none of the values. r²SCAN relaxed them with quicker settings: a 2×2×2 k-mesh, a smearing of 0.2 eV, coarser grids, larger cores for a host's late metals, and plane waves that fade out around 390 eV. r²SCAN's energies are single points at those structures, on a 6×6×6 mesh (interpolated from a coarser one) with that cutoff at 390 eV and a search for lower electronic and magnetic states, and are extrapolated from a smearing of 0.1 eV to none. PBEsol, RPBE and optB86b-vdW gave single points on the coarse mesh, with spin only where r²SCAN has moments and with those structures stretched to each one's own lattice, and take r²SCAN's correction for the mesh. Tantalum has 13 valence electrons.", "definitions": "A solution energy is that of putting one guest atom in the crystal, and is positive where that costs energy. The guest comes from body-centred cubic W. A removed host atom goes to a reservoir at either of two limits. Each is where the host meets that pure element (body-centred cubic Ta; diamond) or, if that comes first, where the other element's vacancies cost nothing. Each method has its own limits, which are named as in r²SCAN. These are outer bounds, which ignore antisites, the host's other compounds and any that the guest would form. A relaxation volume is by how much the defect would swell the crystal at a fixed shape (which the bulk modulus also assumes), from the cell's pressure. The strain energy is roughly what that swelling would take off the solution energy, and hasn't been taken off. A route's highest saddle includes the making of any vacancy, and so is its activation energy in equilibrium, along its easiest direction. Routes and sites that aren't listed aren't compared, and may be lower.", "known_errors": "These solution energies haven't been checked against measurements. Interstitials' barriers in compounds haven't been checked against measurements. In compounds, activation energies were on average 51% off the measured ones, and 9 of 10 were too high. That misses our mark for the values. In tests, a final mesh 1.6 times as dense moved 9 solution energies by 0.03 eV on average (0.9% of their size, and 0.06 eV at most). Cells of twice the size moved 15 solution energies by 0.05 eV on average (1.4% of their size, and 0.19 eV at most). VASP in our DFT code's place moved 9 solution energies by 0.01 eV on average (0.3% of their size, and 0.03 eV at most).", "host": {"name": "Ta₂C", "structure": "anti-CdI₂ type", "space_group": "P-3m1 (164)", "r²SCAN lattice constants, Å": [3.11, 3.11, 4.942], "r²SCAN bulk modulus, GPa": 270, "supercell": "108 sites, at least 11.85 Å from their images", "formation energy, eV per atom": {"r²SCAN": -0.73, "PBEsol": -0.67, "RPBE": -0.66, "optB86b-vdW": -0.66}, "r²SCAN mean Bader charges, e": {"Ta": 1.0, "C": -2.01}, "r²SCAN chemical potentials, in eV from the pure elements'": {"Ta-rich": {"Ta": 0.0, "C": -2.19}, "C-rich": {"Ta": -1.1, "C": 0.0}}}, "sites": {"on the Ta site": {"solution energy, eV": {"against pure Ta": {"r²SCAN": 1.0, "PBEsol": 0.74, "RPBE": 0.82, "optB86b-vdW": 0.79}, "Ta-rich": {"r²SCAN": 1.0, "PBEsol": 0.74, "RPBE": 0.82, "optB86b-vdW": 0.79}, "C-rich": {"r²SCAN": -0.1, "PBEsol": -0.26, "RPBE": -0.18, "optB86b-vdW": -0.21}}, "agreement": "r²SCAN, PBEsol, RPBE and optB86b-vdW put its value against pure Ta from 0.74 to 1.00 eV, a spread of 26% of r²SCAN's value.", "in r²SCAN": {"guest's nearest atoms' distances, Å": {"C": [2.15, 2.15, 2.15]}, "guest's Bader charge, e": 0.36, "guest's Bader volume, Å³": 17.3, "guest's moment, μB": 0.0, "relaxation volume, Å³": -2.1, "those distances in the perfect crystal, Å": {"C": [2.19, 2.19, 2.19]}, "guest's distance from the site, Å": 0.04, "largest move of a host atom, Å": 0.02, "strain energy of the fixed cell, eV": 0.0, "atoms around the guest (x y z from it, Å)": "C 1.55 -0.89 1.20; C -1.55 -0.89 1.20; C 0.00 1.79 1.21; Ta 1.55 0.89 -2.46; Ta 0.00 -1.79 2.46; Ta 0.00 -1.79 -2.46; Ta 1.55 0.90 2.46; Ta -1.55 0.90 2.46; Ta -1.55 0.90 -2.46; Ta 1.55 -2.69 -0.04; Ta 3.10 0.00 -0.04; Ta -1.55 -2.69 -0.04; Ta 1.55 2.69 -0.04; Ta -1.55 2.69 -0.04; Ta -3.10 0.00 -0.04"}}, "added, as an interstitial": {"solution energy, eV": {"r²SCAN": 8.35, "PBEsol": 7.92, "RPBE": 7.86, "optB86b-vdW": 7.86}, "agreement": "r²SCAN, PBEsol, RPBE and optB86b-vdW put it from 7.86 to 8.35 eV, a spread of 6% of r²SCAN's value.", "in r²SCAN": {"form": "The guest lies off the sites, 2.17 Å from the nearest.", "guest's nearest atoms' distances, Å": {"C": [2.41, 2.41], "Ta": [2.43, 2.43, 2.43, 2.43, 2.43, 2.43]}, "guest's Bader charge, e": -1.25, "guest's Bader volume, Å³": 18.9, "guest's moment, μB": 0.0, "relaxation volume, Å³": 24.2, "atoms around the guest (x y z from it, Å)": "C 0.00 0.00 2.41; C 0.00 0.00 -2.41; Ta -1.76 -1.01 -1.35; Ta 0.00 -2.03 1.34; Ta 1.76 -1.01 -1.35; Ta -1.76 1.02 1.34; Ta 1.76 1.02 1.34; Ta 0.00 2.03 -1.34", "strain energy of the fixed cell, eV": 0.33}}}, "compared": {"Ta-rich": {"lowest of these sites": {"r²SCAN": "Ta site", "PBEsol": "Ta site", "RPBE": "Ta site", "optB86b-vdW": "Ta site"}, "each route's highest saddle over the guest on its lowest site, eV": {"as an interstitial": {"r²SCAN": 10.11, "PBEsol": 9.97, "RPBE": 9.76, "optB86b-vdW": 9.77}, "by Ta vacancies": {"r²SCAN": 9.13, "PBEsol": 9.48, "RPBE": 8.76, "optB86b-vdW": 9.06}}, "lowest of these routes": {"r²SCAN": "by Ta vacancies", "PBEsol": "by Ta vacancies", "RPBE": "by Ta vacancies", "optB86b-vdW": "by Ta vacancies"}}, "C-rich": {"lowest of these sites": {"r²SCAN": "Ta site", "PBEsol": "Ta site", "RPBE": "Ta site", "optB86b-vdW": "Ta site"}, "each route's highest saddle over the guest on its lowest site, eV": {"as an interstitial": {"r²SCAN": 11.21, "PBEsol": 10.97, "RPBE": 10.75, "optB86b-vdW": 10.76}, "by Ta vacancies": {"r²SCAN": 8.03, "PBEsol": 8.48, "RPBE": 7.76, "optB86b-vdW": 8.06}}, "lowest of these routes": {"r²SCAN": "by Ta vacancies", "PBEsol": "by Ta vacancies", "RPBE": "by Ta vacancies", "optB86b-vdW": "by Ta vacancies"}}}, "run_times": ["r²SCAN relaxation of the perfect supercell, in our DFT code (108 atoms): 64 s on 16 vCPUs (AMD EPYC).", "r²SCAN single points at the full cutoff, on the fine mesh with a search for lower electronic states, and on the coarse mesh, in our DFT code, 6 runs (108 to 109 atoms): 641 to 1,002 s each on 16 vCPUs (AMD EPYC, Intel Xeon).", "single points in PBEsol, RPBE, optB86b-vdW, in our DFT code, 3 runs (108 to 109 atoms): 114 to 538 s each on 8 vCPUs (AMD EPYC).", "relaxations of a reference crystal or molecule in each functional, in our DFT code, 8 runs (1 to 8 atoms): 4 to 23 s each on 8 vCPUs (AMD EPYC).", "a search for single sites' forms with the learned potential PET-OMat-S 1.0, which only proposes structures (108 atoms): 55 s on 4 vCPUs (AMD EPYC).", "r²SCAN relaxations of one site, in our DFT code (108 atoms): 191 s on 8 vCPUs (AMD EPYC).", "a search for forms and paths with the learned potential PET-OMat-S 1.0, which only proposes structures (109 atoms): 1,265 s on 8 vCPUs (AMD EPYC).", "a stretch of the search for the lowest path, which is many r²SCAN relaxations and elastic bands, in our DFT code, 6 runs (109 atoms): 5 to 3,938 s each on 16 vCPUs (AMD EPYC, Intel Xeon).", "single points in HSE06, in our DFT code (109 atoms): 37 s on one H200."]}